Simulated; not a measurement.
{"formula": "CuFe2Cl6", "space_group": "Cc", "property": "band gap", "method": {"name": "HSE06, without phonons or spin–orbit coupling", "program": "dft", "known_error": "In our tests on 44 magnetic insulators of 3d metals, HSE06 missed the measured gap, mostly an edge of absorption, by 0.7 eV on average, and was usually too wide."}, "notes": ["HSE06 can hold up moments and open a false gap in a compound that is really a metal, as many with one d electron or a mixed valence are.", "Coordinates of k are in the reciprocal axes of the conventional cell.", "The remaining notes are on the crystal's structure and ground state.", "r²SCAN binds monovalent Cu in halides too weakly against divalent Cu and the metal, by 0.3 to 0.5 eV for each Cu atom in our tests against measurement. So it makes the real CuCl, CuBr and CuI unstable, and halides with less Cu too stable.", "r²SCAN+U+rVV10 can choose the wrong magnetic order, or give one to a crystal that really has none.", "With a U, an order of the d orbitals can distort a crystal far more than it really does."], "caution": "The crystal's structure or ground state is in some doubt; see the notes after the results.", "structure": {"cell": {"a": 12.822, "b": 11.415, "c": 6.241, "beta": 109.68}, "sites": [["Cu", "4a", 0, 0.166, 0], ["Fe", "4a", 0.1974, 0.4103, 0.0454], ["Fe", "4a", 0.3021, 0.0965, 0.4359], ["Cl", "4a", 0.1136, 0.096, 0.335], ["Cl", "4a", 0.1239, 0.2419, 0.8551], ["Cl", "4a", 0.125, 0.4225, 0.3425], ["Cl", "4a", 0.368, 0.0764, 0.1352], ["Cl", "4a", 0.3706, 0.2615, 0.6417], ["Cl", "4a", 0.3859, 0.4065, 0.1594]], "relaxed_in": "r²SCAN+U+rVV10 (U = 2.5 eV on Fe)", "starting_structure": "a calculated one from the Alexandria database"}, "values": {"band_gap_eV": 1.35, "gap_type": "indirect, but nearly direct", "valence_top_at": "zone-boundary point k = (1, 0, −0.5)", "conduction_bottom_at": "zone-boundary point k = (0.5, 0.5, 0)", "least_direct_gap_eV": 1.36, "least_direct_gap_at": "zone-boundary point k = (1, 0, −0.5)", "sizes_of_the_largest_moments_within_atomic_spheres_μB": {"Fe": 3.5, "Cu": 0.62, "Cl": 0.11}}, "ground_state": {"method": "r²SCAN+U+rVV10", "program": "dft", "energy_above_hull_meV_per_atom": 100, "band_gap_eV": 0.6, "magnetic_order": "antiferromagnetic"}, "notes_on_the_results": {"notes": ["The remaining notes are on the crystal's structure and ground state.", "The crystal's relaxation began in space group C2/c with 18 atoms in the primitive cell, and didn't keep that symmetry.", "In rougher runs, whose k-points may differ, another magnetic order lies only 1.0 meV per Cu or Fe atom below the one that is given, and has a gap in r²SCAN+U+rVV10 that is about 0.3 eV narrower."]}, "run_times": {"this_property": ["HSE06 single point with band energies (18 atoms, 18 k-points, bands at 4 k-points, spin-polarised): 99 s on 16 vCPUs (AMD EPYC)."]}}